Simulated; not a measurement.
{"formula": "NbPd9Sb2", "space_group": "P4/mmm", "property": "Mössbauer parameters", "of": {"nucleus": "121Sb"}, "method": {"name": "r²SCAN", "program": "dft", "known_error": "In our tests its isomer shifts missed 16 measured ones by 0.5 mm/s on average, and its quadrupole couplings missed 83 measured ones of various elements, three of them Sb's, by 10% in the median."}, "notes": ["The parameters are for atoms at rest. Velocities are for the γ ray of 37.13 keV. The coupling is eQVzz, for the ground level's tabulated quadrupole moment Q of −543 mb (Stone, IAEA, INDC(NDS)-0833, 2021).", "The isomer shift is against InSb, from the density at the nucleus by a straight line that is fitted to the measured shifts of 16 sites. In our tests that line put InSb itself at +0.47 mm/s, and not at zero. How well it ranks similar crystals hasn't been tested.", "Spin–orbit coupling is left out, which can move the gradients at and beside Sb. In our tests it moved some heavy elements' by next to nothing, and Bi's in Bi₂Se₃ by over half."], "values": {"sites": {"Sb": {"isomer_shift_mm_per_s": 1.0, "quadrupole_coupling_mm_per_s": null}}}, "structure": {"cell": {"a": 3.98, "c": 12.124}, "sites": [["Nb", "1a", 0, 0, 0], ["Pd", "1c", 0.5, 0.5, 0], ["Pd", "2e", 0, 0.5, 0.5], ["Pd", "2h", 0.5, 0.5, 0.326], ["Pd", "4i", 0, 0.5, 0.1559], ["Sb", "2g", 0, 0, 0.3369]], "relaxed_in": "r²SCAN", "starting_structure": "a calculated one from the Alexandria database"}, "ground_state": {"method": "r²SCAN", "program": "dft", "energy_above_hull_meV_per_atom": 58, "magnetic_order": "none"}, "notes_on_the_results": {"notes": ["At Sb the calculation gives a quadrupole coupling eQVzz of −0.01 mm/s, from Vzz = +0.014 along c and η = 0 (a coarser mesh of k-points changes it by 0.10 mm/s), with Vzz in 10²¹ V/m². The mesh changes the quadrupole coupling by more than its size, so it isn't given as a value.", "By Löwdin's projections, Sb's valence shell holds 1.60 s and 3.27 p electrons, of which the p orbital along the axis of Vzz holds 1.11 electrons, and the two across it 1.08 each on average. These counts move charge from anions to cations, so they compare only between sites with like neighbours, and to about 0.03 electron. In our tests an imbalance of under 0.2 electron followed the gradient poorly. In a few test crystals an s electron was worth about −19 mm/s of shift, and a p electron +1."]}, "run_times": {"this_property": ["r²SCAN single point with electric field gradients (12 atoms, 972 k-points): 12 s on 16 vCPUs (Intel Xeon).", "r²SCAN single point with electric field gradients (12 atoms, 486 k-points): 41 s on 4 vCPUs (Intel Xeon).", "r²SCAN single point (12 atoms, 486 k-points): 48 s on 4 vCPUs (Intel Xeon).", "Together these used 9.1 vCPU-minutes."]}}